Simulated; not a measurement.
{"formula": "Ca2SiS4", "space_group": "Pnma", "property": "infrared spectrum", "method": {"name": "r²SCAN, from the harmonic vibrations at Γ and the Born charges", "program": "dft", "known_error": "In our tests of r²SCAN on 200 measured infrared and Raman lines of 41 crystals, half of the frequencies were within 1.6% and nine in ten within 7%, soft ones worst, but no intensity was compared with a measurement."}, "notes": ["By symmetry, the optical modes are 11Ag + 7B1g + 11B2g + 7B3g, seen in Raman spectra alone; 13B1u + 9B2u + 13B3u, seen in infrared spectra alone; and 10Au, seen in neither.", "The lines are at their harmonic, transverse frequencies. Stability away from Γ wasn't calculated. Intensities are areas, averaged over directions and for a mole of the formula as it's written. A relative one has the largest as 100, and is null where symmetry forbids the line. Brackets give the direction of the field that is absorbed. Only the main shares of the kinetic energy are given. A line with no motion named may still stretch bonds.", "The remaining notes are on the crystal's structure and ground state.", "The gap in r²SCAN is typically 20 to 30% too narrow, by our tests."], "caution": "Some of these results are doubtful; see the notes after them.", "values": {"infrared_active_lines": 35, "strongest_line_cm-1": 531, "its_intensity_km_per_mol": 550, "total_intensity_km_per_mol": 2972, "highest_polar_longitudinal_frequency_cm-1": 575, "lines": [{"frequency_cm-1": 48, "symmetry": "Au", "relative_intensity": null, "raman_active": false, "kinetic_energy": "S 51%, Ca 43%"}, {"frequency_cm-1": 69, "symmetry": "Au", "relative_intensity": null, "raman_active": false, "kinetic_energy": "S 59%, Ca 35%"}, {"frequency_cm-1": 71, "symmetry": "B3u (∥ a)", "relative_intensity": 0, "raman_active": false, "kinetic_energy": "S 54%, Ca 32%", "motion": "shifts SiS₄ groups"}, {"frequency_cm-1": 72, "symmetry": "B3g", "relative_intensity": null, "raman_active": true, "kinetic_energy": "Ca 50%, S 43%"}, {"frequency_cm-1": 74, "symmetry": "B2u (∥ b)", "relative_intensity": 0, "raman_active": false, "kinetic_energy": "S 50%, Ca 50%"}, {"frequency_cm-1": 86, "symmetry": "Ag", "relative_intensity": null, "raman_active": true, "kinetic_energy": "S 49%, Ca 43%"}, {"frequency_cm-1": 94, "symmetry": "B1u (∥ c)", "relative_intensity": 0, "raman_active": false, "kinetic_energy": "S 55%, Ca 36%", "motion": "shifts SiS₄ groups"}, {"frequency_cm-1": 100, "symmetry": "B2u (∥ b)", "relative_intensity": 0, "raman_active": false, "kinetic_energy": "Ca 58%, S 42%"}, {"frequency_cm-1": 104, "symmetry": "Ag", "relative_intensity": null, "raman_active": true, "kinetic_energy": "S 56%, Ca 25%, Si 19%", "motion": "shifts SiS₄ groups"}, {"frequency_cm-1": 107, "symmetry": "B1u (∥ c)", "relative_intensity": 0, "raman_active": false, "kinetic_energy": "Ca 51%, S 49%"}, {"frequency_cm-1": 108, "symmetry": "B2g", "relative_intensity": null, "raman_active": true, "kinetic_energy": "S 55%, Ca 24%, Si 21%", "motion": "shifts SiS₄ groups"}, {"frequency_cm-1": 112, "symmetry": "Au", "relative_intensity": null, "raman_active": false, "kinetic_energy": "Ca 67%, S 30%"}, {"frequency_cm-1": 118, "symmetry": "B2g", "relative_intensity": null, "raman_active": true, "kinetic_energy": "S 59%, Ca 32%"}, {"frequency_cm-1": 119, "symmetry": "B2u (∥ b)", "relative_intensity": 5, "raman_active": false, "kinetic_energy": "Ca 65%, S 32%"}, {"frequency_cm-1": 131, "symmetry": "B1g", "relative_intensity": null, "raman_active": true, "kinetic_energy": "S 63%, Si 29%", "motion": "shifts SiS₄ groups"}, {"frequency_cm-1": 135, "symmetry": "B3u (∥ a)", "relative_intensity": 2, "raman_active": false, "kinetic_energy": "S 50%, Ca 45%"}, {"frequency_cm-1": 137, "symmetry": "B1u (∥ c)", "relative_intensity": 0, "raman_active": false, "kinetic_energy": "Ca 76%, S 21%"}, {"frequency_cm-1": 139, "symmetry": "B3u (∥ a)", "relative_intensity": 2, "raman_active": false, "kinetic_energy": "Ca 67%, S 26%"}, {"frequency_cm-1": 145, "symmetry": "B3g", "relative_intensity": null, "raman_active": true, "kinetic_energy": "S 78%, Si 16%"}, {"frequency_cm-1": 147, "symmetry": "B1g", "relative_intensity": null, "raman_active": true, "kinetic_energy": "S 69%, Ca 30%", "motion": "turns SiS₄ groups"}, {"frequency_cm-1": 153, "symmetry": "Au", "relative_intensity": null, "raman_active": false, "kinetic_energy": "Ca 70%, S 19%"}, {"frequency_cm-1": 156, "symmetry": "B2g", "relative_intensity": null, "raman_active": true, "kinetic_energy": "S 80%"}, {"frequency_cm-1": 158, "symmetry": "Ag", "relative_intensity": null, "raman_active": true, "kinetic_energy": "S 68%, Ca 25%"}, {"frequency_cm-1": 162, "symmetry": "B3g", "relative_intensity": null, "raman_active": true, "kinetic_energy": "S 96%", "motion": "turns SiS₄ groups"}, {"frequency_cm-1": 164, "symmetry": "B1u (∥ c)", "relative_intensity": 0, "raman_active": false, "kinetic_energy": "Ca 48%, S 31%, Si 21%"}, {"frequency_cm-1": 173, "symmetry": "B1g", "relative_intensity": null, "raman_active": true, "kinetic_energy": "S 97%", "motion": "turns SiS₄ groups"}, {"frequency_cm-1": 180, "symmetry": "Ag", "relative_intensity": null, "raman_active": true, "kinetic_energy": "S 85%", "motion": "turns SiS₄ groups"}, {"frequency_cm-1": 183, "symmetry": "Au", "relative_intensity": null, "raman_active": false, "kinetic_energy": "S 87%", "motion": "turns SiS₄ groups"}, {"frequency_cm-1": 186, "symmetry": "B3u (∥ a)", "relative_intensity": 0, "raman_active": false, "kinetic_energy": "Ca 63%, S 33%"}, {"frequency_cm-1": 187, "symmetry": "Ag", "relative_intensity": null, "raman_active": true, "kinetic_energy": "Ca 61%, S 27%"}, {"frequency_cm-1": 187, "symmetry": "B1g", "relative_intensity": null, "raman_active": true, "kinetic_energy": "Ca 50%, S 49%"}, {"frequency_cm-1": 191, "symmetry": "B3g", "relative_intensity": null, "raman_active": true, "kinetic_energy": "S 82%", "motion": "bends SiS₄ groups"}, {"frequency_cm-1": 197, "symmetry": "B2u (∥ b)", "relative_intensity": 6, "raman_active": false, "kinetic_energy": "S 58%, Ca 35%"}, {"frequency_cm-1": 205, "symmetry": "B1u (∥ c)", "relative_intensity": 44, "raman_active": false, "kinetic_energy": "Ca 64%, S 35%"}, {"frequency_cm-1": 205, "symmetry": "B3u (∥ a)", "relative_intensity": 11, "raman_active": false, "kinetic_energy": "S 51%, Ca 47%"}, {"frequency_cm-1": 206, "symmetry": "B2g", "relative_intensity": null, "raman_active": true, "kinetic_energy": "S 62%, Ca 36%"}, {"frequency_cm-1": 210, "symmetry": "B2u (∥ b)", "relative_intensity": 19, "raman_active": false, "kinetic_energy": "Ca 61%, S 38%"}, {"frequency_cm-1": 212, "symmetry": "Au", "relative_intensity": null, "raman_active": false, "kinetic_energy": "Ca 58%, S 42%"}, {"frequency_cm-1": 214, "symmetry": "B2g", "relative_intensity": null, "raman_active": true, "kinetic_energy": "Ca 66%, S 24%"}, {"frequency_cm-1": 215, "symmetry": "B3u (∥ a)", "relative_intensity": 46, "raman_active": false, "kinetic_energy": "Ca 79%, S 20%"}, {"frequency_cm-1": 215, "symmetry": "B1u (∥ c)", "relative_intensity": 22, "raman_active": false, "kinetic_energy": "S 60%, Ca 36%"}, {"frequency_cm-1": 216, "symmetry": "B1g", "relative_intensity": null, "raman_active": true, "kinetic_energy": "S 99%", "motion": "bends SiS₄ groups"}, {"frequency_cm-1": 219, "symmetry": "Au", "relative_intensity": null, "raman_active": false, "kinetic_energy": "S 55%, Ca 39%"}, {"frequency_cm-1": 221, "symmetry": "B2u (∥ b)", "relative_intensity": 6, "raman_active": false, "kinetic_energy": "S 56%, Ca 34%"}, {"frequency_cm-1": 231, "symmetry": "B2g", "relative_intensity": null, "raman_active": true, "kinetic_energy": "S 96%", "motion": "bends SiS₄ groups"}, {"frequency_cm-1": 237, "symmetry": "B3g", "relative_intensity": null, "raman_active": true, "kinetic_energy": "S 72%, Ca 27%"}, {"frequency_cm-1": 242, "symmetry": "Ag", "relative_intensity": null, "raman_active": true, "kinetic_energy": "S 85%", "motion": "bends SiS₄ groups"}, {"frequency_cm-1": 242, "symmetry": "Au", "relative_intensity": null, "raman_active": false, "kinetic_energy": "S 61%, Ca 36%", "motion": "bends SiS₄ groups"}, {"frequency_cm-1": 242, "symmetry": "B3u (∥ a)", "relative_intensity": 9, "raman_active": false, "kinetic_energy": "Ca 51%, S 47%"}, {"frequency_cm-1": 243, "symmetry": "B2u (∥ b)", "relative_intensity": 23, "raman_active": false, "kinetic_energy": "S 77%, Ca 22%", "motion": "bends SiS₄ groups"}, {"frequency_cm-1": 254, "symmetry": "B1u (∥ c)", "relative_intensity": 0, "raman_active": false, "kinetic_energy": "Ca 66%, S 26%"}, {"frequency_cm-1": 262, "symmetry": "B3u (∥ a)", "relative_intensity": 9, "raman_active": false, "kinetic_energy": "S 74%, Ca 20%", "motion": "bends SiS₄ groups"}, {"frequency_cm-1": 263, "symmetry": "B3g", "relative_intensity": null, "raman_active": true, "kinetic_energy": "S 93%", "motion": "bends SiS₄ groups"}, {"frequency_cm-1": 267, "symmetry": "B1u (∥ c)", "relative_intensity": 1, "raman_active": false, "kinetic_energy": "S 70%, Ca 29%"}, {"frequency_cm-1": 269, "symmetry": "Ag", "relative_intensity": null, "raman_active": true, "kinetic_energy": "S 80%", "motion": "bends SiS₄ groups"}, {"frequency_cm-1": 270, "symmetry": "B1g", "relative_intensity": null, "raman_active": true, "kinetic_energy": "S 86%", "motion": "bends SiS₄ groups"}, {"frequency_cm-1": 271, "symmetry": "B2u (∥ b)", "relative_intensity": 25, "raman_active": false, "kinetic_energy": "S 56%, Ca 41%"}, {"frequency_cm-1": 272, "symmetry": "Au", "relative_intensity": null, "raman_active": false, "kinetic_energy": "S 59%, Ca 38%"}, {"frequency_cm-1": 276, "symmetry": "B1u (∥ c)", "relative_intensity": 0, "raman_active": false, "kinetic_energy": "S 62%, Ca 33%", "motion": "bends SiS₄ groups"}, {"frequency_cm-1": 279, "symmetry": "B3u (∥ a)", "relative_intensity": 4, "raman_active": false, "kinetic_energy": "S 54%, Ca 38%"}, {"frequency_cm-1": 285, "symmetry": "B2g", "relative_intensity": null, "raman_active": true, "kinetic_energy": "S 72%, Ca 24%", "motion": "bends SiS₄ groups"}, {"frequency_cm-1": 303, "symmetry": "B2g", "relative_intensity": null, "raman_active": true, "kinetic_energy": "S 82%", "motion": "bends SiS₄ groups"}, {"frequency_cm-1": 305, "symmetry": "B1u (∥ c)", "relative_intensity": 27, "raman_active": false, "kinetic_energy": "S 69%, Ca 21%", "motion": "bends SiS₄ groups"}, {"frequency_cm-1": 306, "symmetry": "Ag", "relative_intensity": null, "raman_active": true, "kinetic_energy": "S 80%", "motion": "bends SiS₄ groups"}, {"frequency_cm-1": 309, "symmetry": "B3u (∥ a)", "relative_intensity": 0, "raman_active": false, "kinetic_energy": "S 70%, Ca 20%", "motion": "bends SiS₄ groups"}, {"frequency_cm-1": 398, "symmetry": "B3u (∥ a)", "relative_intensity": 0, "raman_active": false, "kinetic_energy": "S 98%", "motion": "stretches Si–S symmetrically"}, {"frequency_cm-1": 398, "symmetry": "Ag", "relative_intensity": null, "raman_active": true, "kinetic_energy": "S 100%", "motion": "stretches Si–S symmetrically"}, {"frequency_cm-1": 399, "symmetry": "B1u (∥ c)", "relative_intensity": 5, "raman_active": false, "kinetic_energy": "S 97%", "motion": "stretches Si–S symmetrically"}, {"frequency_cm-1": 401, "symmetry": "B2g", "relative_intensity": null, "raman_active": true, "kinetic_energy": "S 98%", "motion": "stretches Si–S symmetrically"}, {"frequency_cm-1": 489, "symmetry": "B2u (∥ b)", "relative_intensity": 85, "raman_active": false, "kinetic_energy": "Si 62%, S 37%", "motion": "stretches Si–S antisymmetrically"}, {"frequency_cm-1": 491, "symmetry": "B3g", "relative_intensity": null, "raman_active": true, "kinetic_energy": "Si 64%, S 36%", "motion": "stretches Si–S antisymmetrically"}, {"frequency_cm-1": 493, "symmetry": "Ag", "relative_intensity": null, "raman_active": true, "kinetic_energy": "Si 64%, S 36%", "motion": "stretches Si–S antisymmetrically"}, {"frequency_cm-1": 496, "symmetry": "B2g", "relative_intensity": null, "raman_active": true, "kinetic_energy": "Si 63%, S 36%", "motion": "stretches Si–S antisymmetrically"}, {"frequency_cm-1": 505, "symmetry": "B3u (∥ a)", "relative_intensity": 73, "raman_active": false, "kinetic_energy": "Si 62%, S 36%", "motion": "stretches Si–S antisymmetrically"}, {"frequency_cm-1": 506, "symmetry": "B1g", "relative_intensity": null, "raman_active": true, "kinetic_energy": "Si 63%, S 36%", "motion": "stretches Si–S antisymmetrically"}, {"frequency_cm-1": 507, "symmetry": "Au", "relative_intensity": null, "raman_active": false, "kinetic_energy": "Si 63%, S 35%", "motion": "stretches Si–S antisymmetrically"}, {"frequency_cm-1": 530, "symmetry": "Ag", "relative_intensity": null, "raman_active": true, "kinetic_energy": "Si 65%, S 35%", "motion": "stretches Si–S antisymmetrically"}, {"frequency_cm-1": 531, "symmetry": "B1u (∥ c)", "relative_intensity": 100, "raman_active": false, "kinetic_energy": "Si 66%, S 34%", "motion": "stretches Si–S antisymmetrically"}, {"frequency_cm-1": 537, "symmetry": "B2g", "relative_intensity": null, "raman_active": true, "kinetic_energy": "Si 65%, S 35%", "motion": "stretches Si–S antisymmetrically"}, {"frequency_cm-1": 538, "symmetry": "B1u (∥ c)", "relative_intensity": 9, "raman_active": false, "kinetic_energy": "Si 61%, S 38%", "motion": "stretches Si–S antisymmetrically"}, {"frequency_cm-1": 539, "symmetry": "B3u (∥ a)", "relative_intensity": 1, "raman_active": false, "kinetic_energy": "Si 67%, S 32%", "motion": "stretches Si–S antisymmetrically"}]}, "structure": {"cell": {"a": 13.585, "b": 8.19, "c": 6.218}, "sites": [["Ca", "4a", 0, 0, 0], ["Ca", "4c", 0.227, 0.25, 0.4828], ["Si", "4c", 0.4067, 0.25, 0.9055], ["S", "4c", 0.0532, 0.25, 0.7223], ["S", "4c", 0.4074, 0.25, 0.2455], ["S", "8d", 0.167, 0.5438, 0.2688]], "relaxed_in": "r²SCAN", "starting_structure": "a calculated one from the Materials Project"}, "ground_state": {"method": "r²SCAN", "program": "dft", "energy_above_hull_meV_per_atom": 0, "magnetic_order": "none"}, "notes_on_the_results": {"notes": ["The second strongest line, at 489 cm⁻¹, is 85% as strong as the strongest, so a small error could make them change places.", "The Born charges, as means over directions and each element's atoms, are 2.36 for Ca, 2.69 for Si and −1.85 for S.", "The remaining notes are on the crystal's structure and ground state.", "Learned potentials relaxed some other structures of this formula and put them higher, and DFT didn't calculate them, so one may still be lower."]}, "run_times": {"this_property": ["r²SCAN DFPT Γ-point phonons, permittivity and Born charges with their ground state (28 atoms, 18 k-points, 18-point k-mesh for the density and further k-points of its own for the field's response): 91 s on 16 vCPUs (AMD EPYC)."]}}